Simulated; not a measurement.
{"formula": "K3Fe(CN)6", "space_group": "P2_1/c", "property": "a calculation that gave no result", "of": {"calculation": "the phonons' Boltzmann equation", "settings": {"functional": "r2SCAN", "temperature": 300, "grain": 100}}, "method": {"name": "the phonons' Boltzmann equation, for the crystal as relaxed in r²SCAN", "program": "dft"}, "notes": ["The remaining notes are on the crystal's structure and ground state.", "r²SCAN can choose the wrong magnetic order, or give one to a crystal that really has none."], "caution": "Some of these results are doubtful; see the notes after them.", "structure": {"cell": {"a": 7.063, "b": 10.373, "c": 8.297, "beta": 106.69}, "sites": [["K", "2a", 0, 0, 0], ["K", "4e", 0.4982, 0.2307, 0.8791], ["Fe", "2c", 0, 0, 0.5], ["C", "4e", 0.1209, 0.1665, 0.5342], ["C", "4e", 0.1875, 0.5511, 0.2065], ["C", "4e", 0.185, 0.5578, 0.8858], ["N", "4e", 0.2006, 0.234, 0.0561], ["N", "4e", 0.2984, 0.5814, 0.3341], ["N", "4e", 0.2956, 0.5921, 0.8141]], "relaxed_in": "r²SCAN", "starting_structure": "a measured one from the Crystallography Open Database"}, "ground_state": {"method": "r²SCAN", "program": "dft", "energy_above_hull_meV_per_atom": 118, "magnetic_order": "ferromagnetic", "kind_of_order_is_decided_in_this_method": false}, "notes_on_the_results": {"notes": ["The conductivity isn't settled, since the fitted force constants miss the harmonic forces by 5.9%, where the limit is 5%. That is a failure of the fit, which in a magnet or a metal can come of the electrons changing their state as the atoms move.", "The remaining notes are on the crystal's structure and ground state.", "The magnetic order is undecided, since the lowest states are too close to rank with confidence.", "Without a U, the gap in r²SCAN of a compound with moments on an open d shell can be several times too narrow."]}, "run_times": {"this_calculation": ["Drawing of randomly displaced supercells: 3 s on 4 vCPUs (AMD EPYC).", "r²SCAN single point, 74 runs (spin-polarised): from 50 s (96 atoms, 4 k-points) to 5.6 min (160 atoms, 2×2×2 k-mesh) on 16 vCPUs (AMD EPYC), summing to 2.7 h.", "PBEsol+U single point, 2 runs (32 atoms, 20 k-points, spin-polarised): 30 to 34 s each on 4 vCPUs (AMD EPYC).", "PBEsol+U single point (32 atoms, 72 k-points, spin-polarised): 22 s on 16 vCPUs (AMD EPYC).", "PBEsol+U search for the lowest filling of the orbitals (32 atoms, 6 k-points, spin-polarised, light settings): 2.6 min on 4 vCPUs (AMD EPYC).", "PBEsol+U relaxation (32 atoms, 20 k-points, spin-polarised, 6 steps): 29 s on 16 vCPUs (AMD EPYC).", "PBEsol+U single point with band energies, 2 runs (32 atoms, 72 k-points, spin-polarised): 37 s (bands at 36 k-points) and 51 s (bands at 71 k-points) on 16 vCPUs (AMD EPYC).", "PBEsol+U DFPT permittivity and Born charges with their ground state (32 atoms, 36 k-points, further k-points of its own for the field's response, spin-polarised): 4.2 min on 16 vCPUs (AMD EPYC).", "phono3py, harmonic phonons, after a fit of force constants to given forces (32 atoms, 175 q-points): 4.7 min on 16 vCPUs (AMD EPYC).", "Together these used 46 vCPU-hours."]}}